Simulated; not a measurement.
{"formula": "Y2Zn3Sn", "space_group": "Fmmm", "property": "plasma frequency and Fermi velocity", "method": {"name": "r²SCAN", "program": "The DFT code and BoltzTraP2 26.3.1", "known_error": "In our tests on 28 metals, its plasma frequencies missed the measured ones by 13% in the median and were mostly too high, most of all in the magnets Fe and FeSn, at 1.7 and 2.6 times the measured."}, "notes": ["BoltzTraP2 interpolated the bands from 942 irreducible k-points. The sums over the Fermi surface are at 300 K, without spin–orbit coupling. The plasma frequency is Drude's, unscreened. All electrons are taken to have one mean free path λ, which isn't calculated. Correlations that make electrons heavier are left out.", "These are the figures of the magnetic order that is given, and can change much with that order."], "caution": "The crystal's structure or ground state is in some doubt; see the notes after the results.", "structure": {"cell": {"a": 7.339, "b": 8.976, "c": 15.526}, "sites": [["Y", "8f", 0.25, 0.25, 0.25], ["Y", "8g", 0.2444, 0, 0], ["Zn", "8i", 0, 0, 0.1608], ["Zn", "16m", 0, 0.2426, 0.0798], ["Sn", "8i", 0, 0, 0.3342]], "relaxed_in": "r²SCAN", "starting_structure": "a calculated one from the Alexandria database"}, "values": {"plasma_frequency_eV": 3.48, "rms_fermi_velocity_1e5_m_per_s": 4.27, "resistivity_times_mean_free_path_1e-16_ohm_m2": 18.8, "lowest_plasma_frequency_eV": 3.13, "highest_plasma_frequency_eV": 3.71, "resistivity_times_mean_free_path_along_best_axis_1e-16_ohm_m2": 16.0, "resistivity_times_mean_free_path_along_worst_axis_1e-16_ohm_m2": 23.8, "spin_polarisation_of_current_percent": 7}, "ground_state": {"method": "r²SCAN", "program": "dft", "energy_above_hull_meV_per_atom": 21, "magnetic_order": "ferromagnetic", "kind_of_order_is_decided_in_this_method": false}, "notes_on_the_results": {"notes": ["The plasma frequency is 3.71 eV along a, 3.60 along b and 3.13 along c, with a root mean square of 3.48.", "The resistivity times λ is 16.0 × 10⁻¹⁶ Ω m² along a, 18.2 along b and 23.8 along c, with a harmonic mean of 18.8.", "The mean plasma frequency is 2.55 eV for the majority spin and 2.37 eV for the minority spin, which add in squares. In these sums the two spins have 0.25 and 0.30 states per eV and atom, with root-mean-square velocities of 4.65 and 3.92 × 10⁵ m/s. With one relaxation time, the current's spin polarisation is 7%, in favour of the majority spin.", "The remaining notes are on the crystal's structure and ground state.", "DFT often gives a metal weak moments that the real one lacks, so this one's may not be real."]}, "run_times": {"this_property": ["r²SCAN single point with band energies, 7 runs (12 atoms, 400 k-points, spin-polarised): from 28 s (bands at 60 k-points) to 68 s (bands at 942 k-points) on 16 vCPUs (AMD EPYC), summing to 5.6 min.", "BoltzTraP2, band interpolation and Boltzmann transport, 4 runs (12 atoms): from 4 s (12 bands, 60 irreducible k-points) to 9 s (13 bands, 942 irreducible k-points) on 4 vCPUs (AMD EPYC), summing to 25 s.", "Together these used 91 vCPU-minutes."]}}